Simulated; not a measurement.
{"material": "Re(0001) on HfO₂(111) (baddeleyite structure)", "family": "metal films on oxides and halides", "design": {"metal": "Re(0001)", "substrate": "HfO2(111)"}, "interface": "Re(0001) on HfO₂(111) (baddeleyite structure)", "metal_structure": "hcp", "model": "A clean film on a clean face, at 0 K. It is strained to a common cell with at least six of its atoms to a layer, and never to a smaller one or a multiple of that, even where the two lattices match, so it usually meets the face at many different sites. The work of adhesion is the work to part them, or twice the metal's surface energy if that is less. The contact angle follows from it by the Young–Dupré equation.", "method": "r²SCAN+rVV10 with PAW at 450 eV, in the DFT code. The learned potential PET-MAD searched for the face's reconstruction and the film's placing, and DFT relaxed the lowest that it found, with the ceramic's lower half held and the film's outer layers rigid. There is no dipole correction. Each material's crystal and surface energy, and an insulator's band edges, were calculated once beforehand, and aren't among this design's timed runs.", "check_against_measurements": {"summary": "The work of adhesion was compared with published wetting, mostly read at second hand (Harding 1970, Ogino 1973, Li 1992, Gladkikh 2015, and others). Nearly all is of liquid drops, whose works were divided by 0.78, the median ratio of the liquids' measured tensions to the calculated surface energies. On 46 pairs, changes were 0.73 J/m² off, against 0.84 for predicting none, but changes of substrate alone were no better than predicting none, and Fe, Co and Ni on silica came out about 1 J/m² too low. So the least change is supported only for a change of metal. A single contact angle, fitted to all pairs, does better, at 0.60. Pairs that reacted in the laboratory were left out, though some are allowed here, such as Ti on MgO. The angle was not scored, and the height and the barrier are unchecked. Three pairs that were found later, on Y₂O₃ and BaTiO₃, were missed by 0.4 to 0.6 J/m², and leave those figures nearly as they are. Only 16 of the listed crystals were compared, so the rest are unchecked, as are films of Sb, Bi and compounds.", "properties": {"work of adhesion": {"bar": "missed, with an error in a change of 0.73 J/m² where at most 0.45 was allowed, and 73% of signs right where 80% were needed", "least_change_taken_as_resolved": "0.8 J/m²"}}, "failed": {"a work of adhesion's change between two substrates": "an error in a change of 0.68 J/m², against a bar of 0.45 and 0.60 for predicting no change"}}, "work_of_adhesion_J_per_m2": 1.64, "work_to_part_J_per_m2": 1.64, "work_to_part_before_sides_relax_J_per_m2": 2.25, "work_to_part_by_PET_MAD_J_per_m2": 1.21, "given_back_as_sides_relax_J_per_m2": {"film": 0.34, "ceramic": 0.27}, "contact_angle_degrees": 119, "metal_surface_energy_J_per_m2": 3.21, "ceramic_surface_energy_mean_of_both_faces_J_per_m2": 1.7, "first_layer_above_highest_ceramic_atom_angstrom": 1.92, "first_layer_to_nearest_ceramic_atom": {"Re–O": {"least_angstrom": 2.0, "mean_angstrom": 2.62, "film_atoms": 15, "film_atoms_near_the_least": 7, "near_means_within_angstrom": 0.35}, "Re–Hf": {"least_angstrom": 3.03, "mean_angstrom": 3.27, "film_atoms": 15, "film_atoms_near_the_least": 12, "near_means_within_angstrom": 0.35}}, "in_the_top_angstrom_of_a_cell_of_the_bare_face": "4 O and 1 Hf", "area_angstrom2": 97.4, "film_principal_strains": [0.0499, -0.0574], "angle_as_laid_between_film_shortest_in_plane_bond_and_face_shortest_repeat_degrees": 27.7, "k_mesh": [4, 2, 1], "electron_barrier_with_HSE06_edges_eV": 1.98, "ceramic_HSE06_gap_on_its_mesh_eV": 5.71, "barrier_range_over_the_middle_atoms_eV": 0.96, "barrier_definition": "The bulk's HSE06 conduction edge, lined up on the electrostatic potential at the slab's middle atoms, less the slab's r²SCAN+rVV10 Fermi level. The range is the span of those atoms' line-ups. That span is between single sites of a thin, relaxed slab, and isn't the mean's error. In 173 test designs the innermost atoms alone moved the mean by at most about 0.25 eV.", "bulk_HSE06_and_r2SCAN_edges_seconds_on_16_CPUs": 60, "crystals": ["HfO₂ is indexed in P21/c, with a = 5.092 Å, b = 5.184 Å, c = 5.259 Å, β = 99.3°, as DFT relaxed it."], "structure_relaxed_by_PET_MAD": {"cell_angstrom": [[-3.101, 6.702, 0.0], [-11.432, -6.702, 0.0], [0.0, 0.0, 27.353]], "elements": ["O", "O", "O", "O", "O", "O", "O", "O", "Hf", "Hf", "Hf", "Hf", "Hf", "Hf", "Hf", "Hf", "O", "O", "O", "O", "O", "O", "O", "O", "O", "O", "O", "O", "O", "O", "O", "O", "Hf", "Hf", "Hf", "Hf", "Hf", "Hf", "Hf", "Hf", "O", "O", "O", "O", "O", "O", "O", "O", "O", "O", "O", "O", "O", "O", "O", "O", "Hf", "Hf", "Hf", "Hf", "Hf", "Hf", "Hf", "Hf", "O", "O", "O", "O", "O", "O", "O", "O", "Re", "Re", "Re", "Re", "Re", "Re", "Re", "Re", "Re", "Re", "Re", "Re", "Re", "Re", "Re", "Re", "Re", "Re", "Re", "Re", "Re", "Re", "Re", "Re", "Re", "Re", "Re", "Re", "Re", "Re", "Re", "Re", "Re", "Re", "Re", "Re", "Re", "Re", "Re", "Re", "Re", "Re", "Re", "Re", "Re", "Re", "Re", "Re", "Re", "Re", "Re", "Re", "Re", "Re", "Re", "Re", "Re", "Re", "Re", "Re"], "positions_angstrom": [[-3.96, 3.54, 5.5], [-8.126, -3.162, 5.5], [-8.328, 2.864, 5.762], [-12.493, -3.838, 5.762], [-3.152, -1.296, 5.832], [-10.419, -1.296, 5.832], [-6.62, -0.48, 6.024], [-13.886, -0.48, 6.024], [-4.305, 5.24, 6.432], [-8.47, -1.462, 6.432], [-4.905, -1.871, 6.506], [-12.171, -1.871, 6.506], [-2.942, 2.302, 6.684], [-10.209, 2.302, 6.684], [-6.9, 1.568, 6.77], [-11.066, -5.134, 6.77], [-1.537, 0.674, 7.08], [-8.804, 0.674, 7.08], [-4.849, 1.566, 7.152], [-9.015, -5.136, 7.152], [-2.656, 4.088, 7.614], [-6.821, -2.614, 7.614], [-6.973, 3.426, 7.744], [-11.138, -3.276, 7.744], [-4.659, -0.916, 8.302], [-11.925, -0.916, 8.302], [-4.828, 5.121, 8.471], [-8.993, -1.581, 8.471], [-6.836, 0.906, 8.705], [-11.001, -5.796, 8.705], [-2.926, 1.838, 8.887], [-10.193, 1.838, 8.887], [-4.829, 0.87, 9.251], [-12.096, 0.87, 9.251], [-1.436, 0.379, 9.336], [-8.703, 0.379, 9.336], [-6.686, 4.411, 9.484], [-10.852, -2.291, 9.484], [-3.256, 3.942, 9.605], [-7.425, -2.785, 9.599], [-5.135, 2.945, 9.965], [-9.314, -3.75, 9.975], [-5.434, -2.807, 10.171], [-12.709, -2.742, 10.212], [-3.283, -0.336, 10.365], [-10.527, -0.367, 10.363], [-3.499, 5.728, 10.546], [-7.613, -1.002, 10.534], [-1.108, 1.411, 11.124], [-8.37, 1.338, 11.153], [-5.453, 0.691, 11.288], [-12.656, 0.702, 11.272], [-3.25, 3.342, 11.686], [-7.394, -3.5, 11.648], [-6.582, 4.144, 11.743], [-10.765, -2.635, 11.815], [-8.488, 3.144, 12.142], [-12.677, -3.553, 12.177], [-5.108, 2.649, 12.114], [-9.255, -4.122, 12.14], [-0.043, -0.04, 12.34], [-7.299, -0.072, 12.323], [-3.866, -0.515, 12.394], [-11.117, -0.581, 12.396], [-5.767, -1.525, 12.801], [-13.033, -1.407, 12.796], [-1.897, -0.434, 13.019], [-9.101, -0.728, 12.904], [-6.917, 1.93, 13.105], [-11.026, -4.852, 13.062], [-3.915, 1.36, 13.116], [-11.18, 1.232, 13.283], [-15.546, -5.298, 15.111], [-18.077, -3.763, 14.954], [-13.323, -3.885, 15.252], [-15.832, -2.548, 15.259], [-18.427, -1.241, 15.355], [-11.038, -2.43, 15.292], [-13.477, -1.254, 15.02], [-16.144, 0.073, 15.093], [-8.865, -0.964, 14.954], [-11.351, 0.434, 15.217], [-13.942, 1.614, 15.153], [-6.486, 0.277, 15.338], [-9.008, 1.726, 15.392], [-11.548, 3.072, 15.339], [-9.28, 4.331, 14.852], [-14.039, -5.334, 17.306], [-16.598, -4.003, 17.256], [-11.75, -3.95, 17.374], [-14.293, -2.626, 17.4], [-16.849, -1.303, 17.422], [-9.52, -2.508, 17.423], [-12.083, -1.198, 17.339], [-14.574, 0.063, 17.218], [-7.224, -1.298, 17.189], [-9.769, 0.096, 17.299], [-12.358, 1.472, 17.37], [-16.329, -6.685, 17.47], [-7.439, 1.401, 17.456], [-10.047, 2.795, 17.481], [-19.201, -2.684, 17.272], [-15.648, -5.238, 19.628], [-18.206, -3.898, 19.628], [-13.361, -3.898, 19.628], [-15.919, -2.557, 19.628], [-18.477, -1.217, 19.628], [-11.075, -2.557, 19.628], [-13.633, -1.217, 19.628], [-16.191, 0.124, 19.628], [-8.788, -1.217, 19.628], [-11.346, 0.124, 19.628], [-13.904, 1.464, 19.628], [-6.502, 0.124, 19.628], [-9.06, 1.464, 19.628], [-11.618, 2.804, 19.628], [-9.331, 4.145, 19.628], [-14.033, -5.238, 21.853], [-16.591, -3.897, 21.853], [-11.746, -3.897, 21.853], [-14.304, -2.557, 21.853], [-16.862, -1.217, 21.853], [-9.46, -2.557, 21.853], [-12.018, -1.217, 21.853], [-14.576, 0.124, 21.853], [-7.174, -1.217, 21.853], [-9.732, 0.124, 21.853], [-12.29, 1.464, 21.853], [-16.319, -6.578, 21.853], [-7.445, 1.464, 21.853], [-10.003, 2.804, 21.853], [-19.149, -2.557, 21.853]]}, "structure_relaxed_by_DFT": {"cell_angstrom": [[-3.101, 6.702, 0.0], [-11.432, -6.702, 0.0], [0.0, 0.0, 27.353]], "elements": ["O", "O", "O", "O", "O", "O", "O", "O", "Hf", "Hf", "Hf", "Hf", "Hf", "Hf", "Hf", "Hf", "O", "O", "O", "O", "O", "O", "O", "O", "O", "O", "O", "O", "O", "O", "O", "O", "Hf", "Hf", "Hf", "Hf", "Hf", "Hf", "Hf", "Hf", "O", "O", "O", "O", "O", "O", "O", "O", "O", "O", "O", "O", "O", "O", "O", "O", "Hf", "Hf", "Hf", "Hf", "Hf", "Hf", "Hf", "Hf", "O", "O", "O", "O", "O", "O", "O", "O", "Re", "Re", "Re", "Re", "Re", "Re", "Re", "Re", "Re", "Re", "Re", "Re", "Re", "Re", "Re", "Re", "Re", "Re", "Re", "Re", "Re", "Re", "Re", "Re", "Re", "Re", "Re", "Re", "Re", "Re", "Re", "Re", "Re", "Re", "Re", "Re", "Re", "Re", "Re", "Re", "Re", "Re", "Re", "Re", "Re", "Re", "Re", "Re", "Re", "Re", "Re", "Re", "Re", "Re", "Re", "Re", "Re", "Re", "Re", "Re"], "positions_angstrom": [[-3.96, 3.54, 5.5], [-8.126, -3.162, 5.5], [-8.328, 2.864, 5.762], [-12.493, -3.838, 5.762], [-3.152, -1.296, 5.832], [-10.419, -1.296, 5.832], [-6.62, -0.48, 6.024], [-13.886, -0.48, 6.024], [-4.305, 5.24, 6.432], [-8.47, -1.462, 6.432], [-4.905, -1.871, 6.506], [-12.171, -1.871, 6.506], [-2.942, 2.302, 6.684], [-10.209, 2.302, 6.684], [-6.9, 1.568, 6.77], [-11.066, -5.134, 6.77], [-1.537, 0.674, 7.08], [-8.804, 0.674, 7.08], [-4.849, 1.566, 7.152], [-9.015, -5.136, 7.152], [-2.656, 4.088, 7.614], [-6.821, -2.614, 7.614], [-6.973, 3.426, 7.744], [-11.138, -3.276, 7.744], [-4.659, -0.916, 8.302], [-11.925, -0.916, 8.302], [-4.828, 5.121, 8.471], [-8.993, -1.581, 8.471], [-6.836, 0.906, 8.705], [-11.001, -5.796, 8.705], [-2.926, 1.838, 8.887], [-10.193, 1.838, 8.887], [-4.829, 0.87, 9.251], [-12.096, 0.87, 9.251], [-1.436, 0.379, 9.336], [-8.703, 0.379, 9.336], [-6.686, 4.411, 9.484], [-10.852, -2.291, 9.484], [-3.241, 3.933, 9.62], [-7.433, -2.784, 9.61], [-5.136, 2.947, 9.939], [-9.329, -3.754, 9.962], [-5.446, -2.779, 10.144], [-12.706, -2.733, 10.199], [-3.281, -0.331, 10.359], [-10.529, -0.367, 10.344], [-3.52, 5.7, 10.554], [-7.643, -1.007, 10.533], [-1.06, 1.421, 11.079], [-8.374, 1.356, 11.121], [-5.473, 0.684, 11.23], [-12.663, 0.682, 11.25], [-3.23, 3.233, 11.662], [-7.398, -3.543, 11.603], [-6.586, 4.132, 11.701], [-10.763, -2.647, 11.797], [-8.503, 3.157, 12.122], [-12.652, -3.568, 12.185], [-5.116, 2.624, 12.074], [-9.249, -4.136, 12.162], [-0.02, -0.04, 12.329], [-7.299, -0.047, 12.304], [-3.861, -0.546, 12.389], [-11.135, -0.592, 12.36], [-5.79, -1.498, 12.756], [-13.034, -1.44, 12.768], [-1.9, -0.359, 12.976], [-9.114, -0.726, 12.852], [-6.928, 1.958, 13.056], [-11.03, -4.864, 13.056], [-4.083, 1.282, 13.151], [-11.215, 1.184, 13.256], [-15.577, -5.319, 15.151], [-18.119, -3.842, 14.928], [-13.356, -3.904, 15.269], [-15.882, -2.584, 15.287], [-18.446, -1.309, 15.362], [-11.032, -2.424, 15.277], [-13.499, -1.256, 15.081], [-16.177, 0.055, 15.065], [-8.856, -0.962, 14.878], [-11.38, 0.424, 15.227], [-13.951, 1.612, 15.188], [-6.523, 0.189, 15.399], [-9.03, 1.684, 15.395], [-11.561, 3.086, 15.338], [-9.297, 4.285, 14.822], [-14.039, -5.335, 17.311], [-16.586, -4.024, 17.272], [-11.754, -3.937, 17.369], [-14.288, -2.621, 17.375], [-16.838, -1.302, 17.378], [-9.515, -2.494, 17.351], [-12.084, -1.19, 17.309], [-14.588, 0.076, 17.217], [-7.227, -1.29, 17.294], [-9.777, 0.108, 17.33], [-12.351, 1.477, 17.378], [-16.308, -6.7, 17.47], [-7.441, 1.434, 17.404], [-10.043, 2.817, 17.416], [-19.197, -2.681, 17.288], [-15.629, -5.166, 19.618], [-18.187, -3.826, 19.618], [-13.343, -3.826, 19.618], [-15.901, -2.485, 19.618], [-18.459, -1.145, 19.618], [-11.056, -2.485, 19.618], [-13.614, -1.145, 19.618], [-16.172, 0.196, 19.618], [-8.77, -1.145, 19.618], [-11.328, 0.196, 19.618], [-13.886, 1.536, 19.618], [-6.483, 0.196, 19.618], [-9.041, 1.536, 19.618], [-11.599, 2.876, 19.618], [-9.313, 4.217, 19.618], [-14.014, -5.166, 21.844], [-16.572, -3.825, 21.844], [-11.728, -3.825, 21.844], [-14.286, -2.485, 21.844], [-16.844, -1.145, 21.844], [-9.441, -2.485, 21.844], [-11.999, -1.145, 21.844], [-14.557, 0.196, 21.844], [-7.155, -1.145, 21.844], [-9.713, 0.196, 21.844], [-12.271, 1.536, 21.844], [-16.301, -6.506, 21.844], [-7.427, 1.536, 21.844], [-9.985, 2.876, 21.844], [-19.13, -2.485, 21.844]]}, "run_times": ["search of a film's placings with PET-MAD (132 atoms): 102 s on 16 vCPUs (AMD EPYC).", "r²SCAN+rVV10 relaxation of a slab, 5 runs (60 to 132 atoms): 53 to 1,340 s each on 16 vCPUs (AMD EPYC).", "r²SCAN+rVV10 levels of a slab (132 atoms): 147 s on 16 vCPUs (AMD EPYC)."]}